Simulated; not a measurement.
{"material": "amorphous SiO₂/largely crystalline HfO₂ with an oxide layer of 75% Pr and 25% Sc", "family": "dipole layers between amorphous silica and largely crystalline hafnia", "design": {"dopant": "Pr", "codopant": "Sc", "share": 25}, "added_cations_1e14_per_cm2": {"Pr": 5.44, "Sc": 1.81}, "method": "Learned potentials made this structure. NEP89 quenched the two films, and PET-MAD relaxed them, and then, with every mass set to 25 u, melted the middle of the stack at 5000 K, held it at 3200 K for 4.5 ps, cooled it to 1400 K in 9 ps and then to 100 K, and relaxed it. r²SCAN in our DFT code at 500 eV (PAW, Γ point, dipole correction) then relaxed it for up to 12 steps, towards 0.12 eV/Å. Atoms tagged 0 stayed where the potentials put them, and those tagged 2 moved as one body. The undoped stacks' and crystalline oxides' values were calculated beforehand in our DFT code, with the same PAW files. A threshold shift is the vacuum step of a blank, which is the same stack with a layer of HfO₂, less this stack's. The learned potential is poor for open 4f shells, so it melted La in place of Pr, and only the DFT relaxation tells the two apart. There Pr is trivalent, with its 4f electrons held in the core, so their levels are left out of the gap.", "check_against_measurements": "This method missed its check: for six elements, differences between mean shifts were 0.32 V off, where 0.25 was allowed and predicting no change gives 0.44. That supports a large change's direction, and not its size. The other quantities are unchecked. No measured shift was compared for Pr. Measured with Sc alone, in other stacks: −0.05 V for a whole film of its oxide, with fixed charge taken out (Adachi et al., ECS Transactions 11(4), 157, 2007).", "limits": "There is no silicon channel, gate metal or fixed charge, and the layer was put at the interface by hand. The potentials have no explicit long-range electrostatics. PET-MAD's energies favour large dipoles more than r²SCAN's do, so it probably exaggerates differences between layers. The slab's free faces can set its gap. The melt's height is fixed by an assumed volume for each oxide, which the added thickness mostly repeats.", "note": "This is one small glass. Its step scatters from glass to glass by 0.6 to 1.2 V, depending on the layer, so only the mean of many is a prediction. A state's shares are as our DFT code divides it among the atoms, and another division would give other shares.", "caution": "Some of these results are doubtful; see the notes after them.", "zero_of_the_shifts": "The blank only adds HfO₂ to HfO₂, which should shift nothing, yet its vacuum step lies 0.26 ± 0.05 V from that of the stack with no layer, for an unknown cause. So the zero of these shifts is unsure by about that much, and those from the blank were mostly more negative than the measured ones.", "threshold_shift_of_all_cells_V": {"mean": -0.651, "standard_error": 0.072, "cells": 128, "mean_from_the_stack_with_no_layer": -0.387}, "r2SCAN": {"vacuum_step_hafnia_less_silica_eV": -1.052, "slab_gap_eV": 3.82, "highest_filled_state_shares": {"O": 0.93, "Si": 0.01, "Hf": 0.0, "Sc": 0.0, "Pr": 0.06}, "lowest_empty_state_shares": {"O": 0.4, "Si": 0.0, "Hf": 0.6, "Sc": 0.0, "Pr": 0.0}, "threshold_shift_V": -0.637, "largest_force_left_eV_per_angstrom": 0.071, "dopants": {"Pr": {"effective_coordination_number": 4.85, "oxygen_bond_angstrom": 2.374, "share_of_its_oxygens_on_Si": 0.5, "share_of_its_oxygens_on_Hf": 0.46}, "Sc": {"effective_coordination_number": 4.25, "oxygen_bond_angstrom": 2.052, "share_of_its_oxygens_on_Si": 0.56, "share_of_its_oxygens_on_Hf": 0.44}}, "Si_O_Si_bridges": 42, "oxygens_on_one_Si": 12, "O_O_bonds": 0}, "structure_from_the_learned_potentials": {"cell_angstrom": [10.5, 10.5, 29.0], "elements": "O O O O O O O O O Si O O Si Si O Si Si Si O O O O O O O Si O O O O O Si O O O O O O O O O O Si Si Si O Si O O O Si O O O Si Si O O Si Si Si O Si O Si Si O O Si O Si Si O Hf O O O O O O O Hf Hf O O O Hf Hf O Hf O O O Hf Hf O Hf O O O Hf O O O O O O Hf O O O O Hf O O Hf O Hf Hf O O O O Hf O Hf O O O O O Hf O Hf Hf O Hf Hf O Hf O Hf O O O O Sc O O Pr O Pr Pr O Pr O O Pr Sc O O Pr O O", "tags": "10010001001010111010110111011000110111100011001000000010111011111011000022212112122111212112221111111212121121222111112212211211122222122122212211111111111111111111", "positions_angstrom": [[2.294, 2.171, 10.373], [7.977, 2.748, 6.727], [0.426, 9.484, 7.309], [2.162, 1.603, 15.916], [2.584, 2.646, 5.6], [4.185, 0.449, 6.061], [9.515, 9.741, 5.123], [1.894, 5.888, 9.843], [2.039, 4.202, 7.626], [7.746, 1.691, 7.923], [1.352, 8.206, 10.882], [6.371, 1.012, 7.466], [2.252, 0.923, 9.402], [0.568, 9.525, 5.683], [6.746, 3.552, 14.301], [5.201, 4.686, 9.364], [2.136, 6.815, 11.162], [9.56, 9.828, 8.097], [5.778, 0.437, 10.198], [1.297, 8.131, 5.186], [8.344, 6.085, 10.093], [3.39, 10.23, 9.641], [8.597, 4.931, 5.486], [6.737, 7.035, 12.067], [7.485, 2.184, 9.453], [2.051, 0.104, 15.339], [0.085, 3.268, 6.098], [0.068, 4.337, 13.689], [5.381, 5.513, 10.733], [8.351, 9.051, 7.342], [9.152, 0.88, 7.927], [5.559, 10.349, 6.719], [4.426, 7.476, 18.099], [9.336, 6.512, 12.53], [2.138, 6.81, 7.361], [5.959, 9.366, 16.497], [9.516, 9.124, 9.572], [6.307, 2.319, 11.85], [3.242, 2.827, 13.328], [9.245, 4.48, 8.07], [2.243, 1.184, 7.752], [7.773, 6.522, 7.437], [8.039, 5.986, 11.712], [5.27, 7.043, 11.236], [9.147, 3.828, 6.561], [1.614, 5.299, 5.303], [7.388, 3.078, 12.891], [8.038, 7.598, 5.1], [1.598, 0.23, 5.35], [6.657, 4.666, 8.696], [1.607, 3.85, 6.108], [4.051, 5.562, 8.619], [10.165, 6.702, 6.466], [6.602, 9.758, 5.579], [6.067, 2.061, 10.273], [1.216, 6.734, 6.026], [0.894, 0.137, 9.906], [5.411, 8.408, 10.347], [4.896, 9.714, 9.507], [2.69, 1.112, 6.182], [0.181, 5.877, 13.337], [3.683, 7.13, 11.667], [0.238, 9.365, 10.653], [7.818, 4.424, 12.065], [5.101, 9.379, 15.075], [8.066, 5.465, 8.617], [4.964, 3.092, 9.664], [9.996, 9.616, 12.065], [8.619, 6.443, 6.064], [5.19, 9.317, 7.951], [2.451, 5.576, 8.374], [8.099, 9.102, 5.73], [5.584, 3.969, 22.083], [4.114, 7.47, 23.47], [2.819, 2.223, 23.845], [6.94, 5.744, 20.202], [5.261, 9.219, 23.896], [7.05, 4.025, 18.265], [8.95, 2.579, 16.118], [8.114, 3.971, 21.893], [9.543, 4.396, 17.983], [6.701, 5.719, 22.374], [1.45, 2.222, 22.37], [9.504, 2.231, 19.662], [0.579, 7.106, 14.378], [1.622, 0.324, 18.289], [1.451, 9.221, 22.368], [0.319, 5.819, 18.595], [0.012, 2.219, 23.897], [2.877, 0.34, 19.776], [5.74, 5.412, 16.568], [2.82, 9.224, 23.843], [2.818, 5.725, 23.844], [4.114, 0.469, 23.473], [8.44, 3.985, 19.755], [2.124, 2.237, 20.189], [2.859, 4.103, 19.758], [4.478, 3.689, 18.63], [1.68, 4.288, 18.171], [2.908, 5.1, 15.546], [5.845, 2.198, 18.473], [2.864, 7.471, 21.886], [1.64, 9.119, 20.167], [5.259, 5.719, 23.895], [9.516, 0.166, 17.802], [8.068, 5.722, 23.849], [4.135, 5.769, 19.998], [5.644, 9.235, 18.599], [0.334, 3.972, 22.084], [6.939, 9.144, 20.194], [0.335, 7.472, 22.082], [0.012, 9.221, 23.896], [9.365, 7.471, 23.476], [9.671, 7.466, 18.137], [6.956, 2.254, 20.224], [5.61, 5.668, 18.613], [1.72, 7.417, 18.09], [0.382, 9.212, 18.309], [4.113, 3.968, 23.474], [8.114, 0.471, 21.891], [9.508, 9.246, 19.935], [8.07, 2.223, 23.85], [8.116, 7.47, 21.891], [7.613, 4.08, 16.15], [1.632, 5.801, 20.24], [6.702, 2.221, 22.375], [4.173, 9.159, 19.996], [7.015, 0.419, 18.324], [6.928, 7.427, 18.183], [2.864, 0.471, 21.887], [5.586, 0.471, 22.083], [9.367, 0.47, 23.474], [0.335, 0.471, 22.079], [1.449, 5.722, 22.37], [3.037, 7.482, 19.714], [5.261, 2.22, 23.9], [6.702, 9.22, 22.373], [8.476, 0.488, 19.72], [5.588, 7.47, 22.082], [9.364, 3.97, 23.477], [8.07, 9.223, 23.848], [8.331, 7.494, 19.744], [2.862, 3.971, 21.889], [0.011, 5.721, 23.898], [8.118, 5.895, 15.596], [6.148, 2.33, 16.528], [0.02, 9.061, 14.059], [8.417, 1.833, 13.096], [4.487, 0.695, 18.603], [0.375, 2.336, 17.503], [8.669, 9.525, 14.431], [7.824, 0.595, 15.964], [2.782, 7.125, 15.799], [1.385, 0.124, 13.847], [4.066, 3.269, 15.268], [5.947, 10.316, 14.081], [5.064, 7.775, 14.794], [1.352, 2.532, 12.572], [6.674, 7.077, 16.039], [9.484, 5.768, 20.126], [1.048, 9.455, 16.049], [7.652, 10.242, 12.452], [1.47, 5.933, 12.306], [3.547, 9.846, 15.332]]}, "structure_after_r2SCAN": {"cell_angstrom": [10.5, 10.5, 29.0], "elements": "O O O O O O O O O Si O O Si Si O Si Si Si O O O O O O O Si O O O O O Si O O O O O O O O O O Si Si Si O Si O O O Si O O O Si Si O O Si Si Si O Si O Si Si O O Si O Si Si O Hf O O O O O O O Hf Hf O O O Hf Hf O Hf O O O Hf Hf O Hf O O O Hf O O O O O O Hf O O O O Hf O O Hf O Hf Hf O O O O Hf O Hf O O O O O Hf O Hf Hf O Hf Hf O Hf O Hf O O O O Sc O O Pr O Pr Pr O Pr O O Pr Sc O O Pr O O", "tags": "10010001001010111010110111011000110111100011001000000010111011111011000022212112122111212112221111111212121121222111112212211211122222122122212211111111111111111111", "positions_angstrom": [[2.2, 2.198, 10.336], [7.977, 2.748, 6.727], [0.426, 9.484, 7.309], [1.982, 1.99, 15.563], [2.584, 2.646, 5.6], [4.185, 0.449, 6.061], [9.515, 9.741, 5.123], [1.853, 5.9, 9.822], [2.039, 4.202, 7.626], [7.746, 1.691, 7.923], [1.297, 8.22, 10.911], [6.371, 1.012, 7.466], [2.213, 0.934, 9.394], [0.568, 9.525, 5.683], [6.57, 3.877, 14.079], [5.192, 4.676, 9.347], [2.065, 6.809, 11.156], [9.56, 9.828, 8.097], [5.777, 0.427, 10.168], [1.297, 8.131, 5.186], [8.333, 6.156, 10.054], [3.374, 10.264, 9.648], [8.597, 4.931, 5.486], [6.677, 7.021, 12.038], [7.471, 2.179, 9.448], [1.902, 0.476, 15.02], [0.085, 3.268, 6.098], [-0.023, 4.507, 13.818], [5.337, 5.481, 10.733], [8.351, 9.051, 7.342], [9.152, 0.88, 7.927], [5.559, 10.349, 6.719], [4.205, 7.84, 17.72], [9.267, 6.586, 12.488], [2.138, 6.81, 7.361], [5.756, 9.73, 16.165], [9.49, 9.082, 9.541], [6.231, 2.386, 11.756], [3.296, 3.286, 13.101], [9.245, 4.48, 8.07], [2.243, 1.184, 7.752], [7.773, 6.522, 7.437], [8.003, 6.026, 11.662], [5.203, 7.015, 11.233], [9.147, 3.828, 6.561], [1.614, 5.299, 5.303], [7.259, 3.201, 12.794], [8.038, 7.598, 5.1], [1.598, 0.23, 5.35], [6.657, 4.666, 8.696], [1.607, 3.85, 6.108], [4.051, 5.562, 8.619], [10.165, 6.702, 6.466], [6.602, 9.758, 5.579], [6.014, 2.068, 10.2], [1.216, 6.734, 6.026], [0.86, 0.107, 9.825], [5.326, 8.394, 10.35], [4.861, 9.707, 9.502], [2.69, 1.112, 6.182], [0.093, 6.016, 13.345], [3.612, 7.093, 11.651], [0.194, 9.372, 10.618], [7.853, 4.43, 11.9], [4.925, 9.72, 14.738], [8.066, 5.465, 8.617], [4.918, 3.07, 9.549], [9.883, 9.701, 11.968], [8.619, 6.443, 6.064], [5.19, 9.317, 7.951], [2.451, 5.576, 8.374], [8.099, 9.102, 5.73], [5.413, 4.337, 21.715], [3.943, 7.837, 23.103], [2.647, 2.59, 23.478], [6.748, 6.116, 19.837], [5.09, 9.587, 23.528], [6.81, 4.369, 17.956], [8.729, 2.894, 15.836], [7.942, 4.338, 21.525], [9.244, 4.822, 17.549], [6.529, 6.087, 22.006], [1.279, 2.59, 22.003], [9.316, 2.619, 19.246], [0.514, 7.347, 14.245], [1.382, 0.731, 17.957], [1.28, 9.589, 22.0], [0.098, 6.18, 18.204], [-0.159, 2.587, 23.529], [2.668, 0.706, 19.41], [5.606, 5.76, 16.202], [2.648, 9.592, 23.475], [2.646, 6.093, 23.476], [3.943, 0.837, 23.105], [8.243, 4.352, 19.392], [1.953, 2.593, 19.862], [2.642, 4.454, 19.387], [4.237, 4.022, 18.24], [1.369, 4.575, 17.893], [2.699, 5.469, 15.528], [5.63, 2.536, 18.141], [2.693, 7.839, 21.518], [1.445, 9.483, 19.802], [5.088, 6.086, 23.528], [9.304, 0.517, 17.421], [7.897, 6.09, 23.482], [3.934, 6.122, 19.612], [5.438, 9.598, 18.253], [0.163, 4.34, 21.716], [6.746, 9.493, 19.834], [0.164, 7.839, 21.715], [-0.159, 9.589, 23.528], [9.194, 7.838, 23.108], [9.454, 7.854, 17.78], [6.786, 2.609, 19.873], [5.411, 6.027, 18.244], [1.502, 7.783, 17.737], [0.178, 9.592, 17.972], [3.942, 4.336, 23.106], [7.943, 0.839, 21.524], [9.312, 9.626, 19.585], [7.899, 2.59, 23.483], [7.944, 7.838, 21.524], [7.496, 4.46, 15.908], [1.435, 6.18, 19.867], [6.53, 2.589, 22.008], [3.971, 9.509, 19.638], [6.806, 0.77, 17.987], [6.719, 7.773, 17.823], [2.693, 0.839, 21.519], [5.415, 0.839, 21.716], [9.196, 0.837, 23.107], [0.164, 0.839, 21.712], [1.278, 6.09, 22.002], [2.833, 7.836, 19.351], [5.09, 2.588, 23.533], [6.531, 9.588, 22.005], [8.288, 0.87, 19.344], [5.417, 7.838, 21.715], [9.193, 4.338, 23.11], [7.898, 9.591, 23.481], [8.131, 7.865, 19.377], [2.69, 4.339, 21.521], [-0.16, 6.089, 23.53], [7.989, 6.257, 15.272], [5.94, 2.652, 16.225], [-0.146, 9.286, 13.94], [8.225, 1.937, 13.155], [4.273, 1.04, 18.248], [0.15, 2.704, 17.089], [8.478, 9.662, 14.286], [7.609, 0.928, 15.636], [2.666, 7.553, 15.579], [1.197, 0.47, 13.552], [3.984, 3.739, 15.097], [5.806, 10.599, 13.737], [4.866, 8.117, 14.461], [1.35, 2.812, 12.508], [6.551, 7.444, 15.671], [9.301, 6.125, 19.749], [0.934, 9.81, 15.758], [7.57, 10.408, 12.259], [1.354, 5.919, 12.269], [3.39, 10.233, 14.989]]}, "notes_on_the_results": {"known_limit": "Where our DFT code holds a lanthanide's 4f shell in the core, it uses pslibrary's PAW files with an added f projector. That projector was set by agreement with VASP, so a repeat in VASP isn't wholly independent. "}, "run_times": ["melt and quench of 2 cells with the learned potential PET-MAD, 64 runs (164 atoms): 2,229 to 6,141 s each on 4 vCPUs (AMD EPYC, Intel Xeon).", "r²SCAN relaxation in our DFT code, 128 runs (164 atoms): 141 to 1,591 s each on 16 vCPUs (AMD EPYC, Intel Xeon).", "HSE06 single point in our DFT code, 4 runs (164 atoms): 401 to 1,098 s each on 16 vCPUs (AMD EPYC, Intel Xeon)."]}